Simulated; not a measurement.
{"formula": "TmAl", "space_group": "Pbcm", "property": "electric field gradients and quadrupole couplings", "method": {"name": "r²SCAN", "program": "our DFT code", "known_error": "In our tests on 74 crystals, 83 quadrupole couplings of various elements lay typically 10% from the measured ones, and within 25% four times in five, though small ones can be far off."}, "notes": ["The gradients are for atoms at rest. Vzz is the tensor's principal value of largest size. A coupling is the size of eQVzz/h, for the isotope's tabulated quadrupole moment Q (Stone, IAEA, INDC(NDS)-0833, 2021). A site's number counts its element's sites in the structure's order.", "In our tests on five metals of lanthanides with 4f in the core, each relaxed in both codes, our DFT code's and VASP's gradients at atoms other than the lanthanide and Pt differed by up to a quarter, and small ones and their asymmetries by more.", "Any hyperfine field from the 4f moments of Tm is left out.", "The remaining notes are on the crystal's structure and ground state.", "Tm is calculated as trivalent, with its 4f electrons held in the core, so their moment and levels are left out. Its PAW file is pslibrary's, regenerated with an added f projector that was set by agreement with VASP."], "caution": "Some of these results are doubtful; see the notes after them.", "structure": {"cell": {"a": 5.755, "b": 11.231, "c": 5.533}, "sites": [["Tm", "4d", 0.1011, 0.168, 0.25], ["Tm", "4d", 0.339, 0.4836, 0.25], ["Al", "4c", 0.5678, 0.25, 0], ["Al", "4d", 0.1596, 0.9025, 0.25]], "relaxed_in": "r²SCAN", "starting_structure": "a calculated one from the Materials Project"}, "values": {"sites": {"Tm1": {"Vzz_1e21_V_per_m2": null}, "Tm2": {"Vzz_1e21_V_per_m2": null}, "Al1": {"Vzz_1e21_V_per_m2": 0.89, "asymmetry": 0.2, "Vzz_axis": "towards a neighbouring Al", "isotope": "27Al", "quadrupole_coupling_size_MHz": 3.17, "highest_NQR_line_MHz": 0.944}, "Al2": {"Vzz_1e21_V_per_m2": -1.66, "asymmetry": 0.21, "Vzz_axis": "at 83° to its shortest bond (to Al)", "isotope": "27Al", "quadrupole_coupling_size_MHz": 5.88, "highest_NQR_line_MHz": 1.75}}}, "ground_state": {"method": "r²SCAN", "program": "our DFT code", "energy_above_hull_meV_per_atom": 0, "magnetic_order_without_4f_moments": "none"}, "notes_on_the_results": {"notes": ["In 10²¹ V/m², Vzz comes out as −9.65 (asymmetry 0.93) at Tm1 and −10.2 (asymmetry 0.79) at Tm2. That isn't given as a value, since the 4f electrons are frozen as a round shell, which leaves out their own gradient.", "By Löwdin's projections, Al1's p orbital along the axis of Vzz holds 0.73 electrons, and the two across it 0.84 each on average; Al2's p orbital along the axis of Vzz holds 0.93 electrons, and the two across it 0.78 each on average. These counts move charge from anions to cations, so they compare only between sites with like neighbours, and to about 0.03 electron. In our tests an imbalance of under 0.2 electron followed the gradient poorly.", "Where the asymmetry is near 1, Vzz's sign and axis say little.", "The remaining notes are on the crystal's structure and ground state.", "Learned potentials relaxed some other structures of this formula and put them higher, and DFT didn't calculate them, so one may still be lower."]}, "run_times": {"this_property": ["Our DFT code, r²SCAN single point with electric field gradients, 2 runs (16 atoms): 8 s (252 k-points) and 17 s (512 k-points) on 16 vCPUs (AMD EPYC).", "Our DFT code, r²SCAN single point (16 atoms, 252 k-points): 14 s on 16 vCPUs (AMD EPYC).", "Together these used 10 vCPU-minutes."]}}